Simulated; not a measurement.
{"material": "amorphous SiO₂/largely crystalline HfO₂ with an oxide layer of 75% Th and 25% Mo", "family": "dipole layers between amorphous silica and largely crystalline hafnia", "design": {"dopant": "Mo", "codopant": "Th", "share": 75}, "added_cations_1e14_per_cm2": {"Mo": 1.81, "Th": 5.44}, "method": "Learned potentials made this structure. NEP89 quenched the two films, and PET-MAD relaxed them, and then, with every mass set to 25 u, melted the middle of the stack at 5000 K, held it at 3200 K for 4.5 ps, cooled it to 1400 K in 9 ps and then to 100 K, and relaxed it. r²SCAN at 500 eV (PAW, Γ point, dipole correction) then relaxed it for up to 12 steps, towards 0.12 eV/Å. Atoms tagged 0 stayed where the potentials put them, and those tagged 2 moved as one body. The undoped stacks' and crystalline oxides' values were calculated beforehand in the DFT code, with the same PAW files. A threshold shift is the vacuum step of a blank, which is the same stack with a layer of HfO₂, less this stack's.", "check_against_measurements": "This method missed its check: for six elements, differences between mean shifts were 0.32 V off, where 0.25 was allowed and predicting no change gives 0.44. That supports a large change's direction, and not its size. The other quantities are unchecked. No measured shift was compared for Mo. No measured shift was compared for Th.", "limits": "There is no silicon channel, gate metal or fixed charge, and the layer was put at the interface by hand. The potentials have no explicit long-range electrostatics. PET-MAD's energies favour large dipoles more than r²SCAN's do, so it probably exaggerates differences between layers. The slab's free faces can set its gap. The melt's height is fixed by an assumed volume for each oxide, which the added thickness mostly repeats.", "note": "This is one small glass. Its step scatters from glass to glass by 0.6 to 1.2 V, depending on the layer, so only the mean of many is a prediction. A state's shares are as the DFT code divides it among the atoms, and another division would give other shares.", "zero_of_the_shifts": "The blank only adds HfO₂ to HfO₂, which should shift nothing, yet its vacuum step lies 0.26 ± 0.05 V from that of the stack with no layer, for an unknown cause. So the zero of these shifts is unsure by about that much, and those from the blank were mostly more negative than the measured ones.", "threshold_shift_of_all_cells_V": {"mean": -0.302, "standard_error": 0.068, "cells": 125, "mean_from_the_stack_with_no_layer": -0.033}, "r2SCAN": {"vacuum_step_hafnia_less_silica_eV": -0.251, "slab_gap_eV": 2.084, "highest_filled_state_shares": {"O": 0.96, "Si": 0.0, "Hf": 0.04, "Th": 0.0, "Mo": 0.0}, "lowest_empty_state_shares": {"O": 0.36, "Si": 0.0, "Hf": 0.03, "Th": 0.03, "Mo": 0.58}, "threshold_shift_V": -1.088, "largest_force_left_eV_per_angstrom": 0.23, "dopants": {"Mo": {"effective_coordination_number": 4.35, "oxygen_bond_angstrom": 1.825, "share_of_its_oxygens_on_Si": 0.0, "share_of_its_oxygens_on_Hf": 0.7}, "Th": {"effective_coordination_number": 5.32, "oxygen_bond_angstrom": 2.322, "share_of_its_oxygens_on_Si": 0.36, "share_of_its_oxygens_on_Hf": 0.64}}, "Si_O_Si_bridges": 42, "oxygens_on_one_Si": 12, "O_O_bonds": 0}, "structure_from_the_learned_potentials": {"cell_angstrom": [10.5, 10.5, 30.0], "elements": "O Si O O O O Si O O O Si O O O Si O O Si O Si O Si O O O Si O Si Si O Si Si O O O O Si O O O O O Si O O O O O Si Si Si Si O O O O O O O O Si O O Si Si Si O O Si O Si O Hf O O O Hf Hf Hf O O O Hf Hf O O O Hf Hf O O Hf O O O O Hf O O Hf Hf Hf O O O O O O Hf O Hf O O O O O Hf O Hf Hf O Hf O Hf O O O O O O Hf O Hf O O O O O Hf Hf O O O O Th Th O O O O Th O Mo O O O O O O O Th O O Th O O Mo O O Th", "tags": "10101111011001011011101010001011110111000010000100101010010000010110110022222221112212211212111112211222112221112121212121212121221122121211121111111111111111111111111111", "positions_angstrom": [[6.879, 4.835, 14.708], [9.276, 6.598, 8.766], [3.995, 6.703, 13.338], [2.996, 5.014, 5.049], [6.455, 9.2, 14.32], [0.283, 3.029, 14.65], [3.373, 7.154, 11.928], [4.3, 8.103, 10.943], [1.563, 6.036, 6.78], [8.841, 6.534, 10.363], [9.914, 0.759, 11.241], [9.256, 2.443, 7.334], [2.486, 1.594, 8.774], [2.324, 7.881, 15.64], [8.118, 1.306, 7.223], [7.549, 0.796, 13.512], [2.858, 5.727, 11.231], [5.619, 5.34, 8.32], [6.535, 2.488, 10.647], [4.246, 9.671, 10.392], [8.349, 0.517, 10.865], [3.418, 9.474, 7.303], [5.856, 4.225, 12.406], [8.483, 7.932, 8.248], [4.06, 3.285, 10.866], [4.455, 5.193, 5.752], [5.246, 6.572, 5.39], [1.819, 4.564, 6.117], [7.804, 4.146, 15.862], [4.248, 5.209, 7.41], [5.602, 3.755, 10.9], [1.283, 2.426, 9.525], [2.04, 8.093, 12.244], [4.542, 1.917, 14.202], [0.328, 7.123, 8.713], [8.028, 8.702, 12.096], [7.704, 9.631, 13.435], [1.561, 3.381, 10.851], [0.644, 3.569, 8.621], [4.739, 2.2, 7.466], [10.146, 8.079, 6.339], [4.772, 8.794, 6.728], [1.826, 9.729, 12.142], [6.522, 4.073, 7.801], [7.016, 1.912, 6.189], [3.622, 9.763, 8.906], [6.17, 6.789, 7.848], [5.707, 10.442, 10.43], [5.922, 2.996, 6.71], [5.887, 7.631, 6.475], [6.955, 0.999, 10.172], [8.675, 8.676, 6.822], [2.474, 3.871, 13.082], [8.685, 10.321, 6.871], [0.1, 1.436, 9.942], [0.257, 4.085, 6.014], [2.465, 3.141, 6.638], [1.077, 5.76, 14.673], [2.119, 8.528, 7.156], [7.323, 1.287, 8.637], [10.026, 3.853, 7.467], [3.101, 0.407, 6.57], [5.366, 3.873, 5.45], [8.512, 7.155, 11.881], [0.922, 7.451, 7.219], [7.138, 4.874, 13.119], [7.249, 6.341, 12.475], [9.201, 5.213, 7.867], [2.87, 4.106, 11.544], [5.632, 5.076, 9.914], [3.167, 1.871, 7.318], [7.318, 8.254, 5.985], [9.691, 2.294, 23.421], [8.336, 9.298, 24.882], [3.086, 5.794, 24.892], [8.336, 5.794, 24.883], [9.704, 5.793, 23.414], [7.035, 4.042, 24.52], [9.704, 9.295, 23.413], [9.649, 5.433, 21.345], [4.43, 6.704, 16.612], [9.604, 9.582, 21.298], [1.789, 7.544, 24.521], [7.041, 7.545, 24.513], [0.635, 5.498, 17.738], [8.278, 0.558, 22.931], [5.886, 2.296, 24.949], [0.418, 5.197, 19.836], [9.031, 6.141, 17.654], [3.028, 4.037, 22.94], [10.064, 1.711, 12.558], [1.782, 0.546, 24.528], [1.912, 8.948, 20.416], [9.976, 7.153, 19.223], [9.161, 4.453, 19.023], [5.788, 1.932, 17.384], [5.317, 1.858, 19.24], [0.634, 2.294, 24.951], [5.557, 4.042, 23.136], [0.924, 4.288, 16.243], [8.332, 0.679, 20.783], [4.452, 5.795, 23.419], [0.308, 4.042, 23.138], [5.896, 5.8, 24.941], [7.956, 10.26, 16.625], [6.635, 10.483, 19.514], [3.04, 7.546, 22.937], [5.556, 0.548, 23.137], [4.44, 2.296, 23.428], [9.389, 2.266, 21.235], [0.064, 8.961, 19.619], [4.448, 3.805, 19.164], [5.897, 9.293, 24.943], [1.062, 0.804, 19.542], [5.567, 7.546, 23.125], [5.642, 9.494, 17.284], [7.035, 0.547, 24.52], [9.232, 9.728, 14.113], [4.451, 9.296, 23.421], [3.404, 7.554, 20.875], [3.078, 2.297, 24.909], [3.277, 6.163, 15.118], [8.279, 4.035, 22.932], [9.345, 1.375, 14.471], [0.645, 5.798, 24.945], [4.2, 9.421, 21.349], [3.085, 9.297, 24.893], [3.974, 2.155, 21.164], [0.308, 0.549, 23.138], [3.027, 0.558, 22.942], [3.236, 4.103, 20.796], [4.39, 5.784, 21.301], [1.783, 4.042, 24.528], [8.328, 2.296, 24.9], [0.994, 9.561, 17.767], [0.319, 7.545, 23.128], [1.569, 2.405, 17.118], [8.291, 7.547, 22.927], [2.835, 0.336, 20.776], [8.155, 4.08, 20.753], [0.191, 0.607, 15.846], [0.644, 9.292, 24.944], [2.873, 4.298, 15.823], [1.498, 3.565, 20.148], [0.277, 8.178, 14.748], [5.912, 0.747, 15.459], [8.539, 4.099, 12.847], [9.53, 7.496, 16.275], [9.826, 6.811, 12.814], [2.128, 6.092, 20.33], [3.378, 8.973, 17.413], [6.96, 2.343, 20.394], [7.301, 9.481, 18.042], [7.958, 2.553, 15.524], [7.226, 4.914, 17.199], [0.347, 9.926, 11.462], [8.966, 10.078, 18.987], [3.817, 0.43, 19.062], [7.477, 7.665, 18.165], [3.561, 0.202, 16.031], [5.488, 5.766, 18.502], [9.541, 1.852, 17.987], [6.835, 5.372, 20.111], [2.547, 1.751, 14.745], [3.106, 10.374, 11.349], [4.306, 7.676, 19.1], [0.505, 1.054, 17.763], [1.751, 10.325, 13.631], [9.321, 4.768, 15.975], [0.151, 4.51, 12.918]]}, "structure_after_r2SCAN": {"cell_angstrom": [10.5, 10.5, 30.0], "elements": "O Si O O O O Si O O O Si O O O Si O O Si O Si O Si O O O Si O Si Si O Si Si O O O O Si O O O O O Si O O O O O Si Si Si Si O O O O O O O O Si O O Si Si Si O O Si O Si O Hf O O O Hf Hf Hf O O O Hf Hf O O O Hf Hf O O Hf O O O O Hf O O Hf Hf Hf O O O O O O Hf O Hf O O O O O Hf O Hf Hf O Hf O Hf O O O O O O Hf O Hf O O O O O Hf Hf O O O O Th Th O O O O Th O Mo O O O O O O O Th O O Th O O Mo O O Th", "tags": "10101111011001011011101010001011110111000010000100101010010000010110110022222221112212211212111112211222112221112121212121212121221122121211121111111111111111111111111111", "positions_angstrom": [[6.968, 4.511, 14.675], [9.276, 6.598, 8.766], [3.99, 6.585, 13.228], [2.996, 5.014, 5.049], [6.554, 8.912, 14.244], [0.409, 2.684, 14.602], [3.447, 7.064, 11.795], [4.402, 8.054, 10.874], [1.563, 6.036, 6.78], [8.815, 6.415, 10.316], [9.939, 0.614, 11.134], [9.256, 2.443, 7.334], [2.486, 1.594, 8.774], [2.475, 7.564, 15.572], [8.118, 1.306, 7.223], [7.619, 0.53, 13.446], [3.009, 5.68, 10.982], [5.619, 5.34, 8.32], [6.591, 2.437, 10.66], [4.268, 9.628, 10.385], [8.371, 0.382, 10.781], [3.418, 9.474, 7.303], [5.87, 4.15, 12.383], [8.483, 7.932, 8.248], [4.091, 3.213, 10.805], [4.455, 5.193, 5.752], [5.246, 6.572, 5.39], [1.819, 4.564, 6.117], [7.894, 3.782, 15.792], [4.248, 5.209, 7.41], [5.631, 3.693, 10.871], [1.275, 2.411, 9.526], [2.071, 7.93, 12.02], [4.633, 1.546, 14.185], [0.328, 7.123, 8.713], [8.115, 8.519, 11.999], [7.792, 9.375, 13.362], [1.593, 3.319, 10.876], [0.644, 3.569, 8.621], [4.739, 2.2, 7.466], [10.146, 8.079, 6.339], [4.772, 8.794, 6.728], [1.81, 9.539, 12.06], [6.522, 4.073, 7.801], [7.016, 1.912, 6.189], [3.622, 9.763, 8.906], [6.17, 6.789, 7.848], [5.716, 10.414, 10.413], [5.922, 2.996, 6.71], [5.887, 7.631, 6.475], [6.975, 0.944, 10.166], [8.675, 8.676, 6.822], [2.623, 4.06, 13.033], [8.685, 10.321, 6.871], [0.088, 1.407, 9.881], [0.257, 4.085, 6.014], [2.465, 3.141, 6.638], [1.124, 5.474, 14.796], [2.119, 8.528, 7.156], [7.323, 1.287, 8.637], [10.026, 3.853, 7.467], [3.101, 0.407, 6.57], [5.366, 3.873, 5.45], [8.595, 6.971, 11.865], [0.922, 7.451, 7.219], [7.211, 4.678, 13.091], [7.356, 6.183, 12.547], [9.201, 5.213, 7.867], [2.932, 4.113, 11.457], [5.666, 5.039, 9.907], [3.167, 1.871, 7.318], [7.318, 8.254, 5.985], [9.719, 1.731, 23.36], [8.364, 8.735, 24.821], [3.113, 5.23, 24.831], [8.364, 5.23, 24.822], [9.732, 5.23, 23.354], [7.062, 3.478, 24.46], [9.732, 8.732, 23.352], [9.682, 4.887, 21.292], [4.42, 6.122, 16.493], [9.708, 9.05, 21.233], [1.817, 6.98, 24.46], [7.069, 6.981, 24.452], [0.7, 5.082, 17.756], [8.305, -0.005, 22.87], [5.914, 1.733, 24.888], [0.467, 4.66, 19.802], [9.051, 5.705, 17.675], [3.056, 3.473, 22.879], [10.103, 1.487, 12.484], [1.809, -0.017, 24.468], [2.042, 8.388, 20.131], [10.002, 6.671, 19.253], [9.242, 3.916, 18.961], [5.893, 1.512, 17.362], [5.373, 1.364, 19.202], [0.662, 1.731, 24.89], [5.584, 3.478, 23.076], [0.988, 3.923, 16.231], [8.353, 0.139, 20.742], [4.48, 5.231, 23.358], [0.336, 3.478, 23.077], [5.924, 5.236, 24.88], [8.032, 9.79, 16.59], [6.651, 9.967, 19.453], [3.068, 6.983, 22.876], [5.583, -0.015, 23.076], [4.467, 1.732, 23.367], [9.433, 1.694, 21.166], [0.107, 8.476, 19.552], [4.444, 3.257, 19.104], [5.925, 8.729, 24.882], [1.128, 0.235, 19.43], [5.594, 6.982, 23.064], [5.701, 9.046, 17.182], [7.062, -0.016, 24.459], [9.31, 9.462, 14.046], [4.479, 8.732, 23.36], [3.479, 6.983, 20.799], [3.105, 1.734, 24.848], [3.259, 5.761, 14.918], [8.306, 3.472, 22.872], [9.429, 1.092, 14.35], [0.672, 5.234, 24.884], [4.223, 8.866, 21.289], [3.113, 8.734, 24.832], [4.025, 1.595, 21.109], [0.336, -0.015, 23.077], [3.054, -0.006, 22.881], [3.262, 3.557, 20.744], [4.445, 5.225, 21.244], [1.811, 3.478, 24.467], [8.356, 1.733, 24.839], [0.964, 9.067, 17.535], [0.346, 6.982, 23.067], [1.616, 1.998, 17.106], [8.319, 6.983, 22.866], [2.91, -0.212, 20.714], [8.197, 3.55, 20.669], [0.257, 0.218, 15.768], [0.672, 8.728, 24.883], [2.905, 3.843, 15.708], [1.518, 3.01, 20.121], [0.361, 8.24, 15.202], [6.001, 0.358, 15.432], [8.59, 3.889, 12.771], [9.535, 7.098, 16.369], [9.929, 6.577, 12.722], [2.204, 5.523, 20.263], [3.497, 8.514, 17.404], [7.004, 1.811, 20.363], [7.349, 8.995, 17.991], [8.049, 2.195, 15.465], [7.301, 4.46, 17.15], [0.389, 9.793, 11.287], [8.993, 9.571, 18.944], [3.894, -0.081, 19.004], [7.468, 7.182, 18.141], [3.61, -0.182, 16.01], [5.479, 5.212, 18.361], [9.596, 1.379, 17.953], [6.885, 4.798, 19.952], [2.647, 1.405, 14.778], [3.114, 10.272, 11.363], [4.416, 7.129, 19.038], [0.573, 0.626, 17.699], [1.706, 10.062, 13.58], [9.401, 4.406, 15.912], [0.2, 4.405, 12.988]]}, "run_times": ["melt and quench of 2 cells with the learned potential PET-MAD, 64 runs (170 atoms): 2,316 to 6,025 s each on 4 vCPUs (AMD EPYC, Intel Xeon).", "r²SCAN relaxation, 127 runs (170 atoms): 137 to 1,621 s each on 16 vCPUs (AMD EPYC, Intel Xeon).", "HSE06 single point, 4 runs (170 atoms): 528 to 2,302 s each on 16 vCPUs (AMD EPYC, Intel Xeon)."]}